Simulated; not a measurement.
{"molecule": "IrCp(CO)(thf)", "what": "The cross section and rate for the ionisation of carbonyl(cyclopentadienyl)(tetrahydrofuran)iridium by electrons, with its polarisability, in the gas", "formula": "C10H13IrO2", "ligands": {"Cp": "cyclopentadienyl", "CO": "carbonyl", "thf": "tetrahydrofuran"}, "about": "Each species is calculated as one molecule in vacuum, in its lowest form found. Molecules are chosen to fill series, and some have never been made.", "series": ["The ions of MCp(CO)(thf), in the gas", "The ions of IrCp(CO)L (L neutral), in the gas"], "method": {"structure": "The lowest form found of the neutral, a singlet, from starts that the learned potential OrbMol-v2 proposed. It was relaxed in ωB97X-D3(BJ), in PySCF.", "cross_section": "The binary-encounter-Bethe (BEB) model of Kim and Rudd (Phys. Rev. A 50, 3954), a formula with no fitted constant, on the binding and kinetic energies of Hartree–Fock orbitals from PySCF 2.15.1. Those are in def2-TZVP. The level with the largest share (96%) of the orbital that ωB97X-D3(BJ)'s ion lacks is moved to ωB97M-V's vertical ionisation energy, as is any that lies above that, and the others keep Hartree–Fock's energies, which are often too deep. The rates depend strongly on those levels, so they're rougher than the peak. It's the total over all the ions that a collision gives, but leaves out excitation followed by autoionisation. Orbitals of like energies are listed together. Atoms beyond Ne have that basis uncontracted, and SBKJC core potentials, after Huo and Kim (Chem. Phys. Lett. 319, 576). Ionisation from those cores is left out.", "on_G₀W₀'s_levels": "The same sum, on ωB97X-D3(BJ)'s orbitals in that basis, with their binding energies from PySCF's G₀W₀ (density-fitted, by analytic continuation), and with no level moved. Each estimates a band of the photoelectron spectrum, without spin–orbit coupling, though beyond about 20 eV a real band often breaks up into satellites. Levels that DFT puts deeper than 40 eV only keep DFT's energies, and are marked so. A level's make-up is Löwdin's, in the free atoms' orbitals.", "dipole_and_polarisability": "ωB97M-V without its VV10 term, in PySCF, with all electrons in x2c-TZVPPall and diffuse functions. The polarisability is the electronic part alone, from the dipole in small static fields."}, "checks_against_measurements": ["On 1 measured peak cross section of a transition metal's compound, BEB on Hartree–Fock's levels is off by 0.30 Å² (2.0%), but that is too few to judge. BEB on G₀W₀'s levels is off by 9.7%.", "The rates, and the cross sections away from the peak, aren't checked.", "On 23 measured first photoelectron bands of transition metals' compounds (mostly closed shells), G₀W₀ is off by a mean of 0.25 eV (2.6%) and at most 0.7 eV, which passes the limit of 5% that was set beforehand. Their deeper levels aren't checked.", "On 16 measured polarisabilities (of hydrides, halides, three metallocenes and OsO4), ωB97M-V is off by a mean of 0.31 Å³ (3.6%), which passes the limit of 6% that was set beforehand, as do its trends. It had no case like this one, so this counts as unchecked."], "vertical_ionisation_energy_eV": {"ωB97M-V": 6.11, "PBE0-D3(BJ)": 6.06, "r²SCAN-D4": 6.02, "B2GP-PLYP-D3(BJ)": 6.17}, "Hartree–Fock_orbitals_[binding_eV,kinetic_eV,electrons]": [[6.4, 40.5, 2, "moved to the ionisation energy"], [8.6, 51.7, 2], [9.6, 54.5, 2], [9.7, 34.0, 2], [10.1, 57.9, 2], [10.9, 43.5, 2], [12.9, 48.3, 2], [13.2, 30.5, 2], [13.8, 36.3, 2], [14.2, 35.6, 6], [14.4, 35.1, 2], [14.7, 41.6, 2], [15.3, 36.2, 4], [15.6, 49.8, 2], [15.7, 37.3, 2], [16.0, 48.2, 2], [16.7, 35.3, 2], [17.3, 51.2, 2], [17.5, 37.8, 2], [19.3, 30.1, 4], [19.5, 38.1, 2], [20.1, 36.2, 4], [20.8, 59.4, 2], [22.5, 38.3, 2], [23.1, 40.9, 2], [26.2, 41.1, 4], [27.7, 40.0, 2], [29.3, 40.1, 2], [31.9, 37.9, 2], [38.7, 66.9, 2], [38.9, 75.9, 2], [65.4, 59.9, 6], [112.8, 45.6, 2], [306.4, 436.0, 20], [560.5, 794.4, 4]], "BEB_cross_section_Å²": {"8 eV": 0.685, "10 eV": 1.61, "12 eV": 3.16, "15 eV": 5.79, "20 eV": 11.7, "30 eV": 21.1, "50 eV": 29.3, "70 eV": 31.3, "100 eV": 30.8, "200 eV": 24.9, "500 eV": 14.8, "1000 eV": 9.03}, "its_peak": {"eV": 78, "Å²": 31.4}, "BEB_rate_coefficient_for_Maxwellian_electrons_m³_per_s": {"kT = 2 eV": {"value": 2.1e-15, "with_the_methods'_highest_and_lowest_ionisation_energies": [2.1e-15, 2.3e-15]}, "kT = 3 eV": {"value": 1.1e-14, "with_the_methods'_highest_and_lowest_ionisation_energies": [1e-14, 1.1e-14]}, "kT = 5 eV": {"value": 5e-14, "with_the_methods'_highest_and_lowest_ionisation_energies": [5e-14, 5.1e-14]}, "kT = 10 eV": {"value": 2.3e-13, "with_the_methods'_highest_and_lowest_ionisation_energies": [2.2e-13, 2.3e-13]}}, "on_G₀W₀'s_levels": {"G₀W₀_levels_[binding_eV,kinetic_eV,electrons,make-up]": [[6.0, 44.9, 2, "53% C 2p, 35% Ir 5d"], [7.1, 50.9, 2, "79% Ir 5d"], [8.0, 54.7, 2, "82% Ir 5d"], [8.4, 58.7, 2, "70% Ir 5d"], [9.4, 37.9, 2, "75% C 2p"], [9.8, 42.2, 2, "56% C 2p, 37% Ir 5d"], [11.4, 50.7, 2, "47% O 2p, 23% C 2p"], [12.6, 31.1, 2, "50% C 2p, 48% H 1s"], [12.9, 37.2, 8, "76% C 2p"], [13.1, 36.7, 2, "77% C 2p"], [13.4, 42.4, 2, "57% C 2p, 20% O 2p"], [13.8, 45.9, 2, "44% O 2p, 42% C 2p"], [13.9, 41.6, 6, "52% C 2p, 27% O 2p"], [14.6, 37.5, 2, "50% C 2p, 26% H 1s"], [15.1, 40.4, 2, "45% C 2p, 26% O 2p"], [15.1, 49.0, 2, "36% O 2p, 33% C 2p"], [16.2, 39.2, 2, "47% C 2p, 23% H 1s"], [17.5, 34.7, 6, "47% C 2p, 20% H 1s"], [17.8, 37.7, 4, "45% C 2p, 25% C 2s"], [17.8, 46.7, 2, "28% C 2p, 24% C 2s"], [20.3, 39.8, 2, "30% C 2p, 29% C 2s"], [20.6, 41.8, 2, "31% C 2s, 27% C 2p"], [22.4, 42.0, 4, "55% C 2s, 29% C 2p"], [24.4, 41.5, 2, "52% C 2s, 21% H 1s"], [25.5, 41.5, 2, "54% C 2s"], [26.8, 38.5, 2, "61% C 2s, 25% C 2p"], [32.5, 77.3, 2, "58% O 2s"], [32.8, 66.5, 2, "58% O 2s"], [58.3, 60.6, 4, "98% Ir 5p", "DFT's"], [59.2, 60.0, 2, "97% Ir 5p", "DFT's"], [101.7, 46.7, 2, "96% Ir 5s", "DFT's"], [280.4, 435.5, 20, "99% C 1s", "DFT's"], [524.0, 793.8, 4, "100% O 1s", "DFT's"]], "BEB_cross_section_Å²": {"8 eV": 0.914, "10 eV": 2.61, "12 eV": 4.62, "15 eV": 8.46, "20 eV": 15.9, "30 eV": 26.8, "50 eV": 35.5, "70 eV": 37.2, "100 eV": 36.2, "200 eV": 28.8, "500 eV": 17.0, "1000 eV": 10.3}, "its_peak": {"eV": 73, "Å²": 37.3}, "BEB_rate_coefficient_for_Maxwellian_electrons_m³_per_s": {"kT = 2 eV": 3.1e-15, "kT = 3 eV": 1.5e-14, "kT = 5 eV": 6.9e-14, "kT = 10 eV": 2.9e-13}, "agreement": "Its first level, at 5.99 eV, is 3% below ωB97M-V's vertical ionisation energy without its spin–orbit shift. Its peak is 19% above that on Hartree–Fock's levels, and its rate at kT = 3 eV is 44% above theirs."}, "in_ωB97M-V": {"dipole_moment_D": 4.51, "mean_polarisability_Å³": 23.0}, "atoms_in_ωB97X-D3(BJ)_Å": "Ir 0.000 0.000 0.000; C 1.390 1.370 1.233; C 1.177 0.087 1.823; C -0.233 -0.033 2.155; C -0.889 1.178 1.774; C 0.100 1.981 1.124; H 2.339 1.790 0.905; H 1.945 -0.647 2.060; H -0.687 -0.871 2.682; H -1.937 1.428 1.920; H -0.092 2.948 0.655; C -0.025 -1.709 -0.632; O -0.046 -2.793 -1.057; C -0.264 1.218 -4.228; C -1.770 1.095 -3.887; C -1.792 0.450 -2.499; O -0.503 0.772 -1.940; C 0.447 0.620 -3.012; H 0.006 0.680 -5.148; H 0.019 2.272 -4.364; H -2.247 2.086 -3.864; H -2.318 0.480 -4.616; H -2.548 0.843 -1.809; H -1.886 -0.648 -2.547; H 1.364 1.135 -2.703; H 0.663 -0.454 -3.137", "run_times": ["ωB97X-D3(BJ) relaxations of a neutral species, with its vibrations, and its single points in four functionals and with spin–orbit coupling, and its ions at that structure, its Hartree–Fock orbitals and its dipole in small fields, in PySCF (26 atoms): 2,262 s on 16 vCPUs (AMD EPYC).", "ωB97X-D3(BJ) single points of a neutral and its cation, with the neutral's Hartree–Fock orbitals and G0W0 levels, in PySCF (26 atoms): 718 s on 16 vCPUs (AMD EPYC)."]}